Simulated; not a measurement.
{"series": "on several surfaces: SiH₃(NsBu₂) binds at X–H and loses NsBu₂ as HNsBu₂", "what_changes": "the surface", "about": "These values are gathered from the members' own records, and the series may have further members that aren't given here. A pair of members is compared in the methods that have both. The methods disagree on it if two put it in opposite orders, each by more than any stated margin, and it's otherwise too close to tell if one is within that margin. Signs are counted likewise. A percentage is null where the mean size is within the margin. Agreement between methods doesn't show that they're right.", "quantities": [{"quantity": "the barrier from the lowest earlier minimum on the surface to the saddle, in eV", "methods_and_checks": [{"for": ["Si(100)-(2×1), with one H on each dimer atom"], "about": "Plane-wave PAW DFT on slabs in VASP 6.6.1, with no zero-point terms. A learned potential proposed the structures, r²SCAN+rVV10 converged them, and any other method is a single point on those. This sort of step hasn't been checked against measurements. Where 17 of our saddles' energies from the gas were set against experiments, mostly for small molecules on silicon and metals, r²SCAN+rVV10 was off by 0.38 eV on average (70% of their mean size), and too low in 16. On the same structures the error was 0.30 eV (55%) in rev-vdW-DF2, 0.28 eV (51%) in RPBE. These checks, and any counts of repeated searches, are from calculations in our DFT code, another code. On our DFT code's structures for 81 cases, VASP's barriers and energies differed from that code's by a mean 0.016 eV in r²SCAN+rVV10 (1.4% of their mean size), by 0.009 eV or less in HSE06-D3(BJ) and RPBE (under 1%), and by 0.031 eV in rev-vdW-DF2 (3%). In the 38 quickest of 64 cases that were repeated whole, r²SCAN+rVV10's values differed by a median 0.013 eV (1%). But three of those searches ended with another path or site, and had values up to fourfold, or 1.5 eV, apart. RPBE has no dispersion term, so can put a state that dispersion binds, as it does a large adsorbed molecule, far too high. The methods' agreement is therefore also counted without it. A value “on a cluster” is a hybrid's on the slab, corrected to the named method on a cluster that is cut from it, and so isn't independent of that hybrid's."}, {"for": ["amorphous SiO₂ with 4.1 OH per nm²", "α-cristobalite SiO₂(101) with 4.9 single silanols per nm²", "β-Si₃N₄(0001) with 6.0 NH₂ and 6.0 NH per nm²"], "about": "Plane-wave PAW DFT on slabs in VASP 6.6.1, with no zero-point terms. A learned potential proposed the structures, r²SCAN+rVV10 converged them, and any other method is a single point on those. This sort of step missed our check against measurements. Against 4 measured apparent activation energies, of silanes with silica's OH and of water with Al–CH₃, with zero-point terms added, r²SCAN+rVV10 was off by 0.27 eV on average (31% of their mean size), and too low in 2. On the same structures the error was 0.26 eV (30%) in HSE06-D3(BJ), 0.28 eV (33%) in rev-vdW-DF2, 0.48 eV (56%) in RPBE. Of 5 differences over 0.3 eV between those cases, r²SCAN+rVV10 had the right sign in 3, and was off by 0.45 eV (55%) on average. One reference was measured in supercritical CO₂, and one is our slope through two measured rates. No barrier of a metal precursor, or on a nitride, was checked. As a rough test of energies, one molecule's ligand exchanges in r²SCAN+rVV10 released this share of a whole cycle's measured heat, which includes the film's condensation: 72% for Al₂O₃. These checks, and any counts of repeated searches, are from calculations in our DFT code, another code. On our DFT code's structures for 81 cases, VASP's barriers and energies differed from that code's by a mean 0.016 eV in r²SCAN+rVV10 (1.4% of their mean size), by 0.009 eV or less in HSE06-D3(BJ) and RPBE (under 1%), and by 0.031 eV in rev-vdW-DF2 (3%). In the 38 quickest of 64 cases that were repeated whole, r²SCAN+rVV10's values differed by a median 0.013 eV (1%). But three of those searches ended with another path or site, and had values up to fourfold, or 1.5 eV, apart. RPBE has no dispersion term, so can put a state that dispersion binds, as it does a large adsorbed molecule, far too high. The methods' agreement is therefore also counted without it. A value “on a cluster” is a hybrid's on the slab, corrected to the named method on a cluster that is cut from it, and so isn't independent of that hybrid's."}, {"for": ["hydroxylated monoclinic HfO₂(-111), with 2.3 terminal OH and 2.3 bridging OH per nm²"], "about": "Plane-wave PAW DFT on slabs in VASP 6.6.1, with no zero-point terms. A learned potential proposed the structures, r²SCAN+rVV10 converged them, and any other method is a single point on those. This sort of step missed our check against measurements. Against 4 measured apparent activation energies, of silanes with silica's OH and of water with Al–CH₃, with zero-point terms added, r²SCAN+rVV10 was off by 0.27 eV on average (31% of their mean size), and too low in 2. On the same structures the error was 0.26 eV (30%) in HSE06-D3(BJ), 0.28 eV (33%) in rev-vdW-DF2, 0.48 eV (56%) in RPBE. Of 5 differences over 0.3 eV between those cases, r²SCAN+rVV10 had the right sign in 3, and was off by 0.45 eV (55%) on average. One reference was measured in supercritical CO₂, and one is our slope through two measured rates. No barrier of a metal precursor, or on a nitride, was checked. As a rough test of energies, one molecule's ligand exchanges in r²SCAN+rVV10 released this share of a whole cycle's measured heat, which includes the film's condensation: 72% for Al₂O₃. These checks, and any counts of repeated searches, are from calculations in our DFT code, another code. On our DFT code's structures for 81 cases, VASP's barriers and energies differed from that code's by a mean 0.016 eV in r²SCAN+rVV10 (1.4% of their mean size), by 0.009 eV or less in HSE06-D3(BJ) and RPBE (under 1%), and by 0.031 eV in rev-vdW-DF2 (3%). In the 38 quickest of 64 cases that were repeated whole, r²SCAN+rVV10's values differed by a median 0.013 eV (1%). But three of those searches ended with another path or site, and had values up to fourfold, or 1.5 eV, apart. RPBE has no dispersion term, so can put a state that dispersion binds, as it does a large adsorbed molecule, far too high. The methods' agreement is therefore also counted without it."}], "members": [{"member": "Si(100)-(2×1), with one H on each dimer atom", "r²SCAN+rVV10": 0.92, "HSE06-D3(BJ)": 0.81, "rev-vdW-DF2": 0.86, "RPBE": 1.14, "ωB97M-V on a cluster": 1.03}, {"member": "amorphous SiO₂ with 4.1 OH per nm²", "note": "Its own record lists a doubt. Its barrier is out of a deeper well, in which a bond has already changed. It lies at whichever site of one amorphous patch its own search chose, so a difference from another member can be that of their sites.", "r²SCAN+rVV10": 0.11, "HSE06-D3(BJ)": 0.12, "rev-vdW-DF2": 0.14, "RPBE": 0.27, "ωB97M-V on a cluster": 0.13}, {"member": "hydroxylated monoclinic HfO₂(-111), with 2.3 terminal OH and 2.3 bridging OH per nm²", "note": "No path was found."}, {"member": "α-cristobalite SiO₂(101) with 4.9 single silanols per nm²", "note": "Its own record lists a doubt.", "r²SCAN+rVV10": 0.35, "HSE06-D3(BJ)": 0.36, "rev-vdW-DF2": 0.29, "RPBE": 0.41, "ωB97M-V on a cluster": 0.33}, {"member": "β-Si₃N₄(0001) with 6.0 NH₂ and 6.0 NH per nm²", "r²SCAN+rVV10": 1.41, "HSE06-D3(BJ)": 1.37, "rev-vdW-DF2": 1.31, "RPBE": 1.44, "ωB97M-V on a cluster": 1.54}], "agreement": {"margin": 0.03, "all methods but RPBE and ωB97M-V on a cluster": {"on_each_member's_sign": {"agree": 4, "disagree": 0}, "on_each_pair's_order": {"agree": 6, "disagree": 0}}, "all methods": {"on_each_member's_sign": {"agree": 4, "disagree": 0}, "on_each_pair's_order": {"agree": 6, "disagree": 0}}, "HSE06-D3(BJ) against r²SCAN+rVV10": {"on_each_member's_sign": {"agree": 4, "disagree": 0}, "on_each_pair's_order": {"agree": 6, "disagree": 0}, "mean_difference": -0.0325, "mean_absolute_difference_as_percent_of_the_mean_size": 6.1, "mean_absolute_difference_in_changes_between_members_as_percent_of_their_mean_size": 9.2}, "rev-vdW-DF2 against r²SCAN+rVV10": {"on_each_member's_sign": {"agree": 4, "disagree": 0}, "on_each_pair's_order": {"agree": 6, "disagree": 0}, "mean_difference": -0.0475, "mean_absolute_difference_as_percent_of_the_mean_size": 9.0, "mean_absolute_difference_in_changes_between_members_as_percent_of_their_mean_size": 8.7}, "RPBE against r²SCAN+rVV10": {"on_each_member's_sign": {"agree": 4, "disagree": 0}, "on_each_pair's_order": {"agree": 6, "disagree": 0}, "mean_difference": 0.117, "mean_absolute_difference_as_percent_of_the_mean_size": 16.8, "mean_absolute_difference_in_changes_between_members_as_percent_of_their_mean_size": 15.0}, "ωB97M-V on a cluster against r²SCAN+rVV10": {"on_each_member's_sign": {"agree": 4, "disagree": 0}, "on_each_pair's_order": {"agree": 6, "disagree": 0}, "mean_difference": 0.06, "mean_absolute_difference_as_percent_of_the_mean_size": 10.0, "mean_absolute_difference_in_changes_between_members_as_percent_of_their_mean_size": 12.1}}}, {"quantity": "the largest rise on the whole way from the reactants to the products, any desorption included, in eV", "methods_and_checks": [{"for": ["Si(100)-(2×1), with one H on each dimer atom"], "about": "Plane-wave PAW DFT on slabs in VASP 6.6.1, with no zero-point terms. A learned potential proposed the structures, r²SCAN+rVV10 converged them, and any other method is a single point on those. This sort of step hasn't been checked against measurements. Where 17 of our saddles' energies from the gas were set against experiments, mostly for small molecules on silicon and metals, r²SCAN+rVV10 was off by 0.38 eV on average (70% of their mean size), and too low in 16. On the same structures the error was 0.30 eV (55%) in rev-vdW-DF2, 0.28 eV (51%) in RPBE. These checks, and any counts of repeated searches, are from calculations in our DFT code, another code. On our DFT code's structures for 81 cases, VASP's barriers and energies differed from that code's by a mean 0.016 eV in r²SCAN+rVV10 (1.4% of their mean size), by 0.009 eV or less in HSE06-D3(BJ) and RPBE (under 1%), and by 0.031 eV in rev-vdW-DF2 (3%). In the 38 quickest of 64 cases that were repeated whole, r²SCAN+rVV10's values differed by a median 0.013 eV (1%). But three of those searches ended with another path or site, and had values up to fourfold, or 1.5 eV, apart. RPBE has no dispersion term, so can put a state that dispersion binds, as it does a large adsorbed molecule, far too high. The methods' agreement is therefore also counted without it. A value “on a cluster” is a hybrid's on the slab, corrected to the named method on a cluster that is cut from it, and so isn't independent of that hybrid's."}, {"for": ["amorphous SiO₂ with 4.1 OH per nm²", "α-cristobalite SiO₂(101) with 4.9 single silanols per nm²", "β-Si₃N₄(0001) with 6.0 NH₂ and 6.0 NH per nm²"], "about": "Plane-wave PAW DFT on slabs in VASP 6.6.1, with no zero-point terms. A learned potential proposed the structures, r²SCAN+rVV10 converged them, and any other method is a single point on those. This sort of step missed our check against measurements. Against 4 measured apparent activation energies, of silanes with silica's OH and of water with Al–CH₃, with zero-point terms added, r²SCAN+rVV10 was off by 0.27 eV on average (31% of their mean size), and too low in 2. On the same structures the error was 0.26 eV (30%) in HSE06-D3(BJ), 0.28 eV (33%) in rev-vdW-DF2, 0.48 eV (56%) in RPBE. Of 5 differences over 0.3 eV between those cases, r²SCAN+rVV10 had the right sign in 3, and was off by 0.45 eV (55%) on average. One reference was measured in supercritical CO₂, and one is our slope through two measured rates. No barrier of a metal precursor, or on a nitride, was checked. As a rough test of energies, one molecule's ligand exchanges in r²SCAN+rVV10 released this share of a whole cycle's measured heat, which includes the film's condensation: 72% for Al₂O₃. These checks, and any counts of repeated searches, are from calculations in our DFT code, another code. On our DFT code's structures for 81 cases, VASP's barriers and energies differed from that code's by a mean 0.016 eV in r²SCAN+rVV10 (1.4% of their mean size), by 0.009 eV or less in HSE06-D3(BJ) and RPBE (under 1%), and by 0.031 eV in rev-vdW-DF2 (3%). In the 38 quickest of 64 cases that were repeated whole, r²SCAN+rVV10's values differed by a median 0.013 eV (1%). But three of those searches ended with another path or site, and had values up to fourfold, or 1.5 eV, apart. RPBE has no dispersion term, so can put a state that dispersion binds, as it does a large adsorbed molecule, far too high. The methods' agreement is therefore also counted without it. A value “on a cluster” is a hybrid's on the slab, corrected to the named method on a cluster that is cut from it, and so isn't independent of that hybrid's."}, {"for": ["hydroxylated monoclinic HfO₂(-111), with 2.3 terminal OH and 2.3 bridging OH per nm²"], "about": "Plane-wave PAW DFT on slabs in VASP 6.6.1, with no zero-point terms. A learned potential proposed the structures, r²SCAN+rVV10 converged them, and any other method is a single point on those. This sort of step missed our check against measurements. Against 4 measured apparent activation energies, of silanes with silica's OH and of water with Al–CH₃, with zero-point terms added, r²SCAN+rVV10 was off by 0.27 eV on average (31% of their mean size), and too low in 2. On the same structures the error was 0.26 eV (30%) in HSE06-D3(BJ), 0.28 eV (33%) in rev-vdW-DF2, 0.48 eV (56%) in RPBE. Of 5 differences over 0.3 eV between those cases, r²SCAN+rVV10 had the right sign in 3, and was off by 0.45 eV (55%) on average. One reference was measured in supercritical CO₂, and one is our slope through two measured rates. No barrier of a metal precursor, or on a nitride, was checked. As a rough test of energies, one molecule's ligand exchanges in r²SCAN+rVV10 released this share of a whole cycle's measured heat, which includes the film's condensation: 72% for Al₂O₃. These checks, and any counts of repeated searches, are from calculations in our DFT code, another code. On our DFT code's structures for 81 cases, VASP's barriers and energies differed from that code's by a mean 0.016 eV in r²SCAN+rVV10 (1.4% of their mean size), by 0.009 eV or less in HSE06-D3(BJ) and RPBE (under 1%), and by 0.031 eV in rev-vdW-DF2 (3%). In the 38 quickest of 64 cases that were repeated whole, r²SCAN+rVV10's values differed by a median 0.013 eV (1%). But three of those searches ended with another path or site, and had values up to fourfold, or 1.5 eV, apart. RPBE has no dispersion term, so can put a state that dispersion binds, as it does a large adsorbed molecule, far too high. The methods' agreement is therefore also counted without it."}], "members": [{"member": "Si(100)-(2×1), with one H on each dimer atom", "r²SCAN+rVV10": 0.92, "HSE06-D3(BJ)": 0.81, "rev-vdW-DF2": 0.86, "RPBE": 1.45, "ωB97M-V on a cluster": 1.03}, {"member": "amorphous SiO₂ with 4.1 OH per nm²", "note": "Its own record lists a doubt. Its barrier is out of a deeper well, in which a bond has already changed. It lies at whichever site of one amorphous patch its own search chose, so a difference from another member can be that of their sites.", "r²SCAN+rVV10": 0.68, "HSE06-D3(BJ)": 0.77, "rev-vdW-DF2": 0.63, "RPBE": 0.59, "ωB97M-V on a cluster": 0.79}, {"member": "hydroxylated monoclinic HfO₂(-111), with 2.3 terminal OH and 2.3 bridging OH per nm²", "note": "No path was found."}, {"member": "α-cristobalite SiO₂(101) with 4.9 single silanols per nm²", "note": "Its own record lists a doubt.", "r²SCAN+rVV10": 0.35, "HSE06-D3(BJ)": 0.36, "rev-vdW-DF2": 0.29, "RPBE": 0.64, "ωB97M-V on a cluster": 0.33}, {"member": "β-Si₃N₄(0001) with 6.0 NH₂ and 6.0 NH per nm²", "r²SCAN+rVV10": 1.41, "HSE06-D3(BJ)": 1.37, "rev-vdW-DF2": 1.31, "RPBE": 2.11, "ωB97M-V on a cluster": 1.54}], "agreement": {"margin": 0.03, "all methods but RPBE and ωB97M-V on a cluster": {"on_each_member's_sign": {"agree": 4, "disagree": 0}, "on_each_pair's_order": {"agree": 6, "disagree": 0}}, "all methods": {"on_each_member's_sign": {"agree": 4, "disagree": 0}, "on_each_pair's_order": {"agree": 5, "disagree": 1}}, "HSE06-D3(BJ) against r²SCAN+rVV10": {"on_each_member's_sign": {"agree": 4, "disagree": 0}, "on_each_pair's_order": {"agree": 6, "disagree": 0}, "mean_difference": -0.0125, "mean_absolute_difference_as_percent_of_the_mean_size": 7.4, "mean_absolute_difference_in_changes_between_members_as_percent_of_their_mean_size": 19.0}, "rev-vdW-DF2 against r²SCAN+rVV10": {"on_each_member's_sign": {"agree": 4, "disagree": 0}, "on_each_pair's_order": {"agree": 6, "disagree": 0}, "mean_difference": -0.0675, "mean_absolute_difference_as_percent_of_the_mean_size": 8.0, "mean_absolute_difference_in_changes_between_members_as_percent_of_their_mean_size": 4.4}, "RPBE against r²SCAN+rVV10": {"on_each_member's_sign": {"agree": 4, "disagree": 0}, "on_each_pair's_order": {"agree": 5, "disagree": 1}, "mean_difference": 0.357, "mean_absolute_difference_as_percent_of_the_mean_size": 47.9, "mean_absolute_difference_in_changes_between_members_as_percent_of_their_mean_size": 76.3}, "ωB97M-V on a cluster against r²SCAN+rVV10": {"on_each_member's_sign": {"agree": 4, "disagree": 0}, "on_each_pair's_order": {"agree": 6, "disagree": 0}, "mean_difference": 0.0825, "mean_absolute_difference_as_percent_of_the_mean_size": 11.0, "mean_absolute_difference_in_changes_between_members_as_percent_of_their_mean_size": 13.2}}}, {"quantity": "the saddle's energy from the gas, in eV", "methods_and_checks": [{"for": ["Si(100)-(2×1), with one H on each dimer atom"], "about": "Plane-wave PAW DFT on slabs in VASP 6.6.1, with no zero-point terms. A learned potential proposed the structures, r²SCAN+rVV10 converged them, and any other method is a single point on those. This sort of step hasn't been checked against measurements. Where 17 of our saddles' energies from the gas were set against experiments, mostly for small molecules on silicon and metals, r²SCAN+rVV10 was off by 0.38 eV on average (70% of their mean size), and too low in 16. On the same structures the error was 0.30 eV (55%) in rev-vdW-DF2, 0.28 eV (51%) in RPBE. These checks, and any counts of repeated searches, are from calculations in our DFT code, another code. On our DFT code's structures for 81 cases, VASP's barriers and energies differed from that code's by a mean 0.016 eV in r²SCAN+rVV10 (1.4% of their mean size), by 0.009 eV or less in HSE06-D3(BJ) and RPBE (under 1%), and by 0.031 eV in rev-vdW-DF2 (3%). In the 38 quickest of 64 cases that were repeated whole, r²SCAN+rVV10's values differed by a median 0.013 eV (1%). But three of those searches ended with another path or site, and had values up to fourfold, or 1.5 eV, apart. RPBE has no dispersion term, so can put a state that dispersion binds, as it does a large adsorbed molecule, far too high. The methods' agreement is therefore also counted without it. A value “on a cluster” is a hybrid's on the slab, corrected to the named method on a cluster that is cut from it, and so isn't independent of that hybrid's."}, {"for": ["amorphous SiO₂ with 4.1 OH per nm²", "α-cristobalite SiO₂(101) with 4.9 single silanols per nm²", "β-Si₃N₄(0001) with 6.0 NH₂ and 6.0 NH per nm²"], "about": "Plane-wave PAW DFT on slabs in VASP 6.6.1, with no zero-point terms. A learned potential proposed the structures, r²SCAN+rVV10 converged them, and any other method is a single point on those. This sort of step missed our check against measurements. Against 4 measured apparent activation energies, of silanes with silica's OH and of water with Al–CH₃, with zero-point terms added, r²SCAN+rVV10 was off by 0.27 eV on average (31% of their mean size), and too low in 2. On the same structures the error was 0.26 eV (30%) in HSE06-D3(BJ), 0.28 eV (33%) in rev-vdW-DF2, 0.48 eV (56%) in RPBE. Of 5 differences over 0.3 eV between those cases, r²SCAN+rVV10 had the right sign in 3, and was off by 0.45 eV (55%) on average. One reference was measured in supercritical CO₂, and one is our slope through two measured rates. No barrier of a metal precursor, or on a nitride, was checked. As a rough test of energies, one molecule's ligand exchanges in r²SCAN+rVV10 released this share of a whole cycle's measured heat, which includes the film's condensation: 72% for Al₂O₃. These checks, and any counts of repeated searches, are from calculations in our DFT code, another code. On our DFT code's structures for 81 cases, VASP's barriers and energies differed from that code's by a mean 0.016 eV in r²SCAN+rVV10 (1.4% of their mean size), by 0.009 eV or less in HSE06-D3(BJ) and RPBE (under 1%), and by 0.031 eV in rev-vdW-DF2 (3%). In the 38 quickest of 64 cases that were repeated whole, r²SCAN+rVV10's values differed by a median 0.013 eV (1%). But three of those searches ended with another path or site, and had values up to fourfold, or 1.5 eV, apart. RPBE has no dispersion term, so can put a state that dispersion binds, as it does a large adsorbed molecule, far too high. The methods' agreement is therefore also counted without it. A value “on a cluster” is a hybrid's on the slab, corrected to the named method on a cluster that is cut from it, and so isn't independent of that hybrid's."}, {"for": ["hydroxylated monoclinic HfO₂(-111), with 2.3 terminal OH and 2.3 bridging OH per nm²"], "about": "Plane-wave PAW DFT on slabs in VASP 6.6.1, with no zero-point terms. A learned potential proposed the structures, r²SCAN+rVV10 converged them, and any other method is a single point on those. This sort of step missed our check against measurements. Against 4 measured apparent activation energies, of silanes with silica's OH and of water with Al–CH₃, with zero-point terms added, r²SCAN+rVV10 was off by 0.27 eV on average (31% of their mean size), and too low in 2. On the same structures the error was 0.26 eV (30%) in HSE06-D3(BJ), 0.28 eV (33%) in rev-vdW-DF2, 0.48 eV (56%) in RPBE. Of 5 differences over 0.3 eV between those cases, r²SCAN+rVV10 had the right sign in 3, and was off by 0.45 eV (55%) on average. One reference was measured in supercritical CO₂, and one is our slope through two measured rates. No barrier of a metal precursor, or on a nitride, was checked. As a rough test of energies, one molecule's ligand exchanges in r²SCAN+rVV10 released this share of a whole cycle's measured heat, which includes the film's condensation: 72% for Al₂O₃. These checks, and any counts of repeated searches, are from calculations in our DFT code, another code. On our DFT code's structures for 81 cases, VASP's barriers and energies differed from that code's by a mean 0.016 eV in r²SCAN+rVV10 (1.4% of their mean size), by 0.009 eV or less in HSE06-D3(BJ) and RPBE (under 1%), and by 0.031 eV in rev-vdW-DF2 (3%). In the 38 quickest of 64 cases that were repeated whole, r²SCAN+rVV10's values differed by a median 0.013 eV (1%). But three of those searches ended with another path or site, and had values up to fourfold, or 1.5 eV, apart. RPBE has no dispersion term, so can put a state that dispersion binds, as it does a large adsorbed molecule, far too high. The methods' agreement is therefore also counted without it."}], "members": [{"member": "Si(100)-(2×1), with one H on each dimer atom", "r²SCAN+rVV10": 0.41, "HSE06-D3(BJ)": 0.15, "rev-vdW-DF2": 0.31, "RPBE": 1.45, "ωB97M-V on a cluster": 0.42}, {"member": "amorphous SiO₂ with 4.1 OH per nm²", "note": "Its own record lists a doubt. Its barrier is out of a deeper well, in which a bond has already changed. It lies at whichever site of one amorphous patch its own search chose, so a difference from another member can be that of their sites.", "r²SCAN+rVV10": -1.02, "HSE06-D3(BJ)": -1.05, "rev-vdW-DF2": -1.0, "RPBE": 0.59, "ωB97M-V on a cluster": -0.98}, {"member": "hydroxylated monoclinic HfO₂(-111), with 2.3 terminal OH and 2.3 bridging OH per nm²", "note": "No path was found."}, {"member": "α-cristobalite SiO₂(101) with 4.9 single silanols per nm²", "note": "Its own record lists a doubt.", "r²SCAN+rVV10": -0.53, "HSE06-D3(BJ)": -0.55, "rev-vdW-DF2": -0.54, "RPBE": 0.64, "ωB97M-V on a cluster": -0.55}, {"member": "β-Si₃N₄(0001) with 6.0 NH₂ and 6.0 NH per nm²", "r²SCAN+rVV10": 0.77, "HSE06-D3(BJ)": 0.68, "rev-vdW-DF2": 0.78, "RPBE": 2.11, "ωB97M-V on a cluster": 0.84}], "agreement": {"margin": 0.03, "all methods but RPBE and ωB97M-V on a cluster": {"on_each_member's_sign": {"agree": 4, "disagree": 0}, "on_each_pair's_order": {"agree": 6, "disagree": 0}}, "all methods": {"on_each_member's_sign": {"agree": 2, "disagree": 2}, "on_each_pair's_order": {"agree": 6, "disagree": 0}}, "HSE06-D3(BJ) against r²SCAN+rVV10": {"on_each_member's_sign": {"agree": 4, "disagree": 0}, "on_each_pair's_order": {"agree": 6, "disagree": 0}, "mean_difference": -0.1, "mean_absolute_difference_as_percent_of_the_mean_size": 14.7, "mean_absolute_difference_in_changes_between_members_as_percent_of_their_mean_size": 12.4}, "rev-vdW-DF2 against r²SCAN+rVV10": {"on_each_member's_sign": {"agree": 4, "disagree": 0}, "on_each_pair's_order": {"agree": 6, "disagree": 0}, "mean_difference": -0.02, "mean_absolute_difference_as_percent_of_the_mean_size": 5.1, "mean_absolute_difference_in_changes_between_members_as_percent_of_their_mean_size": 6.0}, "RPBE against r²SCAN+rVV10": {"on_each_member's_sign": {"agree": 2, "disagree": 2}, "on_each_pair's_order": {"agree": 6, "disagree": 0}, "mean_difference": 1.29, "mean_absolute_difference_as_percent_of_the_mean_size": 189.0, "mean_absolute_difference_in_changes_between_members_as_percent_of_their_mean_size": 29.8}, "ωB97M-V on a cluster against r²SCAN+rVV10": {"on_each_member's_sign": {"agree": 4, "disagree": 0}, "on_each_pair's_order": {"agree": 6, "disagree": 0}, "mean_difference": 0.025, "mean_absolute_difference_as_percent_of_the_mean_size": 5.1, "mean_absolute_difference_in_changes_between_members_as_percent_of_their_mean_size": 4.8}}}, {"quantity": "the adsorption energy, in eV", "methods_and_checks": [{"for": ["Si(100)-(2×1), with one H on each dimer atom"], "about": "Plane-wave PAW DFT on slabs in VASP 6.6.1, with no zero-point terms. A learned potential proposed the structures, r²SCAN+rVV10 converged them, and any other method is a single point on those. This sort of step hasn't been checked against measurements. Where 17 of our saddles' energies from the gas were set against experiments, mostly for small molecules on silicon and metals, r²SCAN+rVV10 was off by 0.38 eV on average (70% of their mean size), and too low in 16. On the same structures the error was 0.30 eV (55%) in rev-vdW-DF2, 0.28 eV (51%) in RPBE. These checks, and any counts of repeated searches, are from calculations in our DFT code, another code. On our DFT code's structures for 81 cases, VASP's barriers and energies differed from that code's by a mean 0.016 eV in r²SCAN+rVV10 (1.4% of their mean size), by 0.009 eV or less in HSE06-D3(BJ) and RPBE (under 1%), and by 0.031 eV in rev-vdW-DF2 (3%). In the 38 quickest of 64 cases that were repeated whole, r²SCAN+rVV10's values differed by a median 0.013 eV (1%). But three of those searches ended with another path or site, and had values up to fourfold, or 1.5 eV, apart. RPBE has no dispersion term, so can put a state that dispersion binds, as it does a large adsorbed molecule, far too high. The methods' agreement is therefore also counted without it. A value “on a cluster” is a hybrid's on the slab, corrected to the named method on a cluster that is cut from it, and so isn't independent of that hybrid's."}, {"for": ["amorphous SiO₂ with 4.1 OH per nm²", "α-cristobalite SiO₂(101) with 4.9 single silanols per nm²", "β-Si₃N₄(0001) with 6.0 NH₂ and 6.0 NH per nm²"], "about": "Plane-wave PAW DFT on slabs in VASP 6.6.1, with no zero-point terms. A learned potential proposed the structures, r²SCAN+rVV10 converged them, and any other method is a single point on those. This sort of step missed our check against measurements. Against 4 measured apparent activation energies, of silanes with silica's OH and of water with Al–CH₃, with zero-point terms added, r²SCAN+rVV10 was off by 0.27 eV on average (31% of their mean size), and too low in 2. On the same structures the error was 0.26 eV (30%) in HSE06-D3(BJ), 0.28 eV (33%) in rev-vdW-DF2, 0.48 eV (56%) in RPBE. Of 5 differences over 0.3 eV between those cases, r²SCAN+rVV10 had the right sign in 3, and was off by 0.45 eV (55%) on average. One reference was measured in supercritical CO₂, and one is our slope through two measured rates. No barrier of a metal precursor, or on a nitride, was checked. As a rough test of energies, one molecule's ligand exchanges in r²SCAN+rVV10 released this share of a whole cycle's measured heat, which includes the film's condensation: 72% for Al₂O₃. These checks, and any counts of repeated searches, are from calculations in our DFT code, another code. On our DFT code's structures for 81 cases, VASP's barriers and energies differed from that code's by a mean 0.016 eV in r²SCAN+rVV10 (1.4% of their mean size), by 0.009 eV or less in HSE06-D3(BJ) and RPBE (under 1%), and by 0.031 eV in rev-vdW-DF2 (3%). In the 38 quickest of 64 cases that were repeated whole, r²SCAN+rVV10's values differed by a median 0.013 eV (1%). But three of those searches ended with another path or site, and had values up to fourfold, or 1.5 eV, apart. RPBE has no dispersion term, so can put a state that dispersion binds, as it does a large adsorbed molecule, far too high. The methods' agreement is therefore also counted without it. A value “on a cluster” is a hybrid's on the slab, corrected to the named method on a cluster that is cut from it, and so isn't independent of that hybrid's."}, {"for": ["hydroxylated monoclinic HfO₂(-111), with 2.3 terminal OH and 2.3 bridging OH per nm²"], "about": "Plane-wave PAW DFT on slabs in VASP 6.6.1, with no zero-point terms. A learned potential proposed the structures, r²SCAN+rVV10 converged them, and any other method is a single point on those. This sort of step missed our check against measurements. Against 4 measured apparent activation energies, of silanes with silica's OH and of water with Al–CH₃, with zero-point terms added, r²SCAN+rVV10 was off by 0.27 eV on average (31% of their mean size), and too low in 2. On the same structures the error was 0.26 eV (30%) in HSE06-D3(BJ), 0.28 eV (33%) in rev-vdW-DF2, 0.48 eV (56%) in RPBE. Of 5 differences over 0.3 eV between those cases, r²SCAN+rVV10 had the right sign in 3, and was off by 0.45 eV (55%) on average. One reference was measured in supercritical CO₂, and one is our slope through two measured rates. No barrier of a metal precursor, or on a nitride, was checked. As a rough test of energies, one molecule's ligand exchanges in r²SCAN+rVV10 released this share of a whole cycle's measured heat, which includes the film's condensation: 72% for Al₂O₃. These checks, and any counts of repeated searches, are from calculations in our DFT code, another code. On our DFT code's structures for 81 cases, VASP's barriers and energies differed from that code's by a mean 0.016 eV in r²SCAN+rVV10 (1.4% of their mean size), by 0.009 eV or less in HSE06-D3(BJ) and RPBE (under 1%), and by 0.031 eV in rev-vdW-DF2 (3%). In the 38 quickest of 64 cases that were repeated whole, r²SCAN+rVV10's values differed by a median 0.013 eV (1%). But three of those searches ended with another path or site, and had values up to fourfold, or 1.5 eV, apart. RPBE has no dispersion term, so can put a state that dispersion binds, as it does a large adsorbed molecule, far too high. The methods' agreement is therefore also counted without it."}], "members": [{"member": "Si(100)-(2×1), with one H on each dimer atom", "r²SCAN+rVV10": -0.51, "HSE06-D3(BJ)": -0.65, "rev-vdW-DF2": -0.55, "RPBE": 0.31, "ωB97M-V on a cluster": -0.62}, {"member": "amorphous SiO₂ with 4.1 OH per nm²", "note": "Its own record lists a doubt. Its barrier is out of a deeper well, in which a bond has already changed. It lies at whichever site of one amorphous patch its own search chose, so a difference from another member can be that of their sites.", "r²SCAN+rVV10": -1.08, "HSE06-D3(BJ)": -1.12, "rev-vdW-DF2": -1.04, "RPBE": 0.31, "ωB97M-V on a cluster": -1.12}, {"member": "hydroxylated monoclinic HfO₂(-111), with 2.3 terminal OH and 2.3 bridging OH per nm²", "note": "Its own record lists a doubt.", "r²SCAN+rVV10": -1.12, "HSE06-D3(BJ)": -1.28, "rev-vdW-DF2": -0.95, "RPBE": 0.34}, {"member": "α-cristobalite SiO₂(101) with 4.9 single silanols per nm²", "note": "Its own record lists a doubt.", "r²SCAN+rVV10": -0.87, "HSE06-D3(BJ)": -0.9, "rev-vdW-DF2": -0.83, "RPBE": 0.23, "ωB97M-V on a cluster": -0.88}, {"member": "β-Si₃N₄(0001) with 6.0 NH₂ and 6.0 NH per nm²", "r²SCAN+rVV10": -0.64, "HSE06-D3(BJ)": -0.69, "rev-vdW-DF2": -0.53, "RPBE": 0.67, "ωB97M-V on a cluster": -0.7}], "agreement": {"margin": 0.03, "all methods but RPBE and ωB97M-V on a cluster": {"on_each_member's_sign": {"agree": 5, "disagree": 0}, "on_each_pair's_order": {"agree": 8, "disagree": 1, "too_close_to_tell": 1}}, "all methods": {"on_each_member's_sign": {"agree": 0, "disagree": 5}, "on_each_pair's_order": {"agree": 4, "disagree": 4, "too_close_to_tell": 2}}, "HSE06-D3(BJ) against r²SCAN+rVV10": {"on_each_member's_sign": {"agree": 5, "disagree": 0}, "on_each_pair's_order": {"agree": 10, "disagree": 0}, "mean_difference": -0.084, "mean_absolute_difference_as_percent_of_the_mean_size": 10.0, "mean_absolute_difference_in_changes_between_members_as_percent_of_their_mean_size": 21.7}, "rev-vdW-DF2 against r²SCAN+rVV10": {"on_each_member's_sign": {"agree": 5, "disagree": 0}, "on_each_pair's_order": {"agree": 8, "disagree": 1, "too_close_to_tell": 1}, "mean_difference": 0.064, "mean_absolute_difference_as_percent_of_the_mean_size": 9.5, "mean_absolute_difference_in_changes_between_members_as_percent_of_their_mean_size": 29.5}, "RPBE against r²SCAN+rVV10": {"on_each_member's_sign": {"agree": 0, "disagree": 5}, "on_each_pair's_order": {"agree": 4, "disagree": 3, "too_close_to_tell": 3}, "mean_difference": 1.22, "mean_absolute_difference_as_percent_of_the_mean_size": 144.1, "mean_absolute_difference_in_changes_between_members_as_percent_of_their_mean_size": 94.6}, "ωB97M-V on a cluster against r²SCAN+rVV10": {"on_each_member's_sign": {"agree": 4, "disagree": 0}, "on_each_pair's_order": {"agree": 6, "disagree": 0}, "mean_difference": -0.055, "mean_absolute_difference_as_percent_of_the_mean_size": 7.1, "mean_absolute_difference_in_changes_between_members_as_percent_of_their_mean_size": 16.5}}}, {"quantity": "the reaction energy, in eV", "methods_and_checks": [{"for": ["Si(100)-(2×1), with one H on each dimer atom"], "about": "Plane-wave PAW DFT on slabs in VASP 6.6.1, with no zero-point terms. A learned potential proposed the structures, r²SCAN+rVV10 converged them, and any other method is a single point on those. This sort of step hasn't been checked against measurements. Where 17 of our saddles' energies from the gas were set against experiments, mostly for small molecules on silicon and metals, r²SCAN+rVV10 was off by 0.38 eV on average (70% of their mean size), and too low in 16. On the same structures the error was 0.30 eV (55%) in rev-vdW-DF2, 0.28 eV (51%) in RPBE. These checks, and any counts of repeated searches, are from calculations in our DFT code, another code. On our DFT code's structures for 81 cases, VASP's barriers and energies differed from that code's by a mean 0.016 eV in r²SCAN+rVV10 (1.4% of their mean size), by 0.009 eV or less in HSE06-D3(BJ) and RPBE (under 1%), and by 0.031 eV in rev-vdW-DF2 (3%). In the 38 quickest of 64 cases that were repeated whole, r²SCAN+rVV10's values differed by a median 0.013 eV (1%). But three of those searches ended with another path or site, and had values up to fourfold, or 1.5 eV, apart. RPBE has no dispersion term, so can put a state that dispersion binds, as it does a large adsorbed molecule, far too high. The methods' agreement is therefore also counted without it. A value “on a cluster” is a hybrid's on the slab, corrected to the named method on a cluster that is cut from it, and so isn't independent of that hybrid's."}, {"for": ["amorphous SiO₂ with 4.1 OH per nm²", "α-cristobalite SiO₂(101) with 4.9 single silanols per nm²", "β-Si₃N₄(0001) with 6.0 NH₂ and 6.0 NH per nm²"], "about": "Plane-wave PAW DFT on slabs in VASP 6.6.1, with no zero-point terms. A learned potential proposed the structures, r²SCAN+rVV10 converged them, and any other method is a single point on those. This sort of step missed our check against measurements. Against 4 measured apparent activation energies, of silanes with silica's OH and of water with Al–CH₃, with zero-point terms added, r²SCAN+rVV10 was off by 0.27 eV on average (31% of their mean size), and too low in 2. On the same structures the error was 0.26 eV (30%) in HSE06-D3(BJ), 0.28 eV (33%) in rev-vdW-DF2, 0.48 eV (56%) in RPBE. Of 5 differences over 0.3 eV between those cases, r²SCAN+rVV10 had the right sign in 3, and was off by 0.45 eV (55%) on average. One reference was measured in supercritical CO₂, and one is our slope through two measured rates. No barrier of a metal precursor, or on a nitride, was checked. As a rough test of energies, one molecule's ligand exchanges in r²SCAN+rVV10 released this share of a whole cycle's measured heat, which includes the film's condensation: 72% for Al₂O₃. These checks, and any counts of repeated searches, are from calculations in our DFT code, another code. On our DFT code's structures for 81 cases, VASP's barriers and energies differed from that code's by a mean 0.016 eV in r²SCAN+rVV10 (1.4% of their mean size), by 0.009 eV or less in HSE06-D3(BJ) and RPBE (under 1%), and by 0.031 eV in rev-vdW-DF2 (3%). In the 38 quickest of 64 cases that were repeated whole, r²SCAN+rVV10's values differed by a median 0.013 eV (1%). But three of those searches ended with another path or site, and had values up to fourfold, or 1.5 eV, apart. RPBE has no dispersion term, so can put a state that dispersion binds, as it does a large adsorbed molecule, far too high. The methods' agreement is therefore also counted without it. A value “on a cluster” is a hybrid's on the slab, corrected to the named method on a cluster that is cut from it, and so isn't independent of that hybrid's."}, {"for": ["hydroxylated monoclinic HfO₂(-111), with 2.3 terminal OH and 2.3 bridging OH per nm²"], "about": "Plane-wave PAW DFT on slabs in VASP 6.6.1, with no zero-point terms. A learned potential proposed the structures, r²SCAN+rVV10 converged them, and any other method is a single point on those. This sort of step missed our check against measurements. Against 4 measured apparent activation energies, of silanes with silica's OH and of water with Al–CH₃, with zero-point terms added, r²SCAN+rVV10 was off by 0.27 eV on average (31% of their mean size), and too low in 2. On the same structures the error was 0.26 eV (30%) in HSE06-D3(BJ), 0.28 eV (33%) in rev-vdW-DF2, 0.48 eV (56%) in RPBE. Of 5 differences over 0.3 eV between those cases, r²SCAN+rVV10 had the right sign in 3, and was off by 0.45 eV (55%) on average. One reference was measured in supercritical CO₂, and one is our slope through two measured rates. No barrier of a metal precursor, or on a nitride, was checked. As a rough test of energies, one molecule's ligand exchanges in r²SCAN+rVV10 released this share of a whole cycle's measured heat, which includes the film's condensation: 72% for Al₂O₃. These checks, and any counts of repeated searches, are from calculations in our DFT code, another code. On our DFT code's structures for 81 cases, VASP's barriers and energies differed from that code's by a mean 0.016 eV in r²SCAN+rVV10 (1.4% of their mean size), by 0.009 eV or less in HSE06-D3(BJ) and RPBE (under 1%), and by 0.031 eV in rev-vdW-DF2 (3%). In the 38 quickest of 64 cases that were repeated whole, r²SCAN+rVV10's values differed by a median 0.013 eV (1%). But three of those searches ended with another path or site, and had values up to fourfold, or 1.5 eV, apart. RPBE has no dispersion term, so can put a state that dispersion binds, as it does a large adsorbed molecule, far too high. The methods' agreement is therefore also counted without it."}], "members": [{"member": "Si(100)-(2×1), with one H on each dimer atom", "r²SCAN+rVV10": -0.01, "HSE06-D3(BJ)": -0.17, "rev-vdW-DF2": -0.06, "RPBE": -0.17, "ωB97M-V on a cluster": 0.04}, {"member": "amorphous SiO₂ with 4.1 OH per nm²", "note": "Its own record lists a doubt. Its barrier is out of a deeper well, in which a bond has already changed. It lies at whichever site of one amorphous patch its own search chose, so a difference from another member can be that of their sites.", "r²SCAN+rVV10": -0.82, "HSE06-D3(BJ)": -0.86, "rev-vdW-DF2": -0.79, "RPBE": -0.8}, {"member": "hydroxylated monoclinic HfO₂(-111), with 2.3 terminal OH and 2.3 bridging OH per nm²", "note": "Its own record lists a doubt. In rev-vdW-DF2 and RPBE another of its products lies lower.", "r²SCAN+rVV10": -1.06, "HSE06-D3(BJ)": -1.21, "rev-vdW-DF2": -0.79, "RPBE": -0.44}, {"member": "α-cristobalite SiO₂(101) with 4.9 single silanols per nm²", "note": "Its own record lists a doubt.", "r²SCAN+rVV10": -0.75, "HSE06-D3(BJ)": -0.78, "rev-vdW-DF2": -0.69, "RPBE": -0.77}, {"member": "β-Si₃N₄(0001) with 6.0 NH₂ and 6.0 NH per nm²", "r²SCAN+rVV10": -0.42, "HSE06-D3(BJ)": -0.51, "rev-vdW-DF2": -0.4, "RPBE": -0.38, "ωB97M-V on a cluster": -0.48}], "agreement": {"margin": 0.03, "all methods but RPBE and ωB97M-V on a cluster": {"on_each_member's_sign": {"agree": 4, "disagree": 0, "too_close_to_tell": 1}, "on_each_pair's_order": {"agree": 9, "disagree": 0, "too_close_to_tell": 1}}, "all methods": {"on_each_member's_sign": {"agree": 4, "disagree": 1}, "on_each_pair's_order": {"agree": 7, "disagree": 2, "too_close_to_tell": 1}}, "HSE06-D3(BJ) against r²SCAN+rVV10": {"on_each_member's_sign": {"agree": 4, "disagree": 0, "too_close_to_tell": 1}, "on_each_pair's_order": {"agree": 10, "disagree": 0}, "mean_difference": -0.094, "mean_absolute_difference_as_percent_of_the_mean_size": 15.4, "mean_absolute_difference_in_changes_between_members_as_percent_of_their_mean_size": 14.8}, "rev-vdW-DF2 against r²SCAN+rVV10": {"on_each_member's_sign": {"agree": 4, "disagree": 0, "too_close_to_tell": 1}, "on_each_pair's_order": {"agree": 9, "disagree": 0, "too_close_to_tell": 1}, "mean_difference": 0.066, "mean_absolute_difference_as_percent_of_the_mean_size": 14.1, "mean_absolute_difference_in_changes_between_members_as_percent_of_their_mean_size": 27.2}, "RPBE against r²SCAN+rVV10": {"on_each_member's_sign": {"agree": 4, "disagree": 0, "too_close_to_tell": 1}, "on_each_pair's_order": {"agree": 7, "disagree": 2, "too_close_to_tell": 1}, "mean_difference": 0.1, "mean_absolute_difference_as_percent_of_the_mean_size": 28.1, "mean_absolute_difference_in_changes_between_members_as_percent_of_their_mean_size": 64.8}, "ωB97M-V on a cluster against r²SCAN+rVV10": {"on_each_member's_sign": {"agree": 1, "disagree": 0, "too_close_to_tell": 1}, "on_each_pair's_order": {"agree": 1, "disagree": 0}, "mean_difference": -0.005, "mean_absolute_difference_as_percent_of_the_mean_size": 25.6, "mean_absolute_difference_in_changes_between_members_as_percent_of_their_mean_size": 26.8}}}]}